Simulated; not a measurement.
{"formula": "CaNi5Ge3", "space_group": "P4/mbm", "property": "plasma frequency and Fermi velocity", "method": {"name": "r²SCAN", "program": "The DFT code and BoltzTraP2 26.3.1", "known_error": "In our tests on 28 metals, its plasma frequencies missed the measured ones by 13% in the median and were mostly too high, most of all in the magnets Fe and FeSn, at 1.7 and 2.6 times the measured."}, "notes": ["BoltzTraP2 interpolated the bands from 1872 irreducible k-points. The sums over the Fermi surface are at 300 K, without spin–orbit coupling. The plasma frequency is Drude's, unscreened. All electrons are taken to have one mean free path λ, which isn't calculated. Correlations that make electrons heavier are left out."], "structure": {"cell": {"a": 8.046, "c": 7.77}, "sites": [["Ca", "4g", 0.2485, 0.7485, 0], ["Ni", "2b", 0, 0, 0.5], ["Ni", "2c", 0, 0.5, 0.5], ["Ni", "16l", 0.0253, 0.2462, 0.3234], ["Ge", "4e", 0, 0, 0.1651], ["Ge", "4f", 0, 0.5, 0.1712], ["Ge", "4h", 0.2261, 0.7261, 0.5]], "relaxed_in": "r²SCAN", "starting_structure": "a calculated one from the Materials Cloud three-dimensional crystals database, as copied in the data set Massive Atomic Diversity"}, "values": {"plasma_frequency_eV": 2.91, "rms_fermi_velocity_1e5_m_per_s": 3.23, "resistivity_times_mean_free_path_1e-16_ohm_m2": 20.3, "lowest_plasma_frequency_eV": 1.71, "highest_plasma_frequency_eV": 3.36, "resistivity_times_mean_free_path_along_best_axis_1e-16_ohm_m2": 15.7, "resistivity_times_mean_free_path_along_worst_axis_1e-16_ohm_m2": 49.5}, "ground_state": {"method": "r²SCAN", "program": "dft", "energy_above_hull_meV_per_atom": 0, "magnetic_order": "none"}, "notes_on_the_results": {"notes": ["The plasma frequency is 3.36 eV in the ab plane and 1.71 along c, with a root mean square of 2.91. On their own k-mesh, these sums have 0.43 states per eV and atom at the Fermi level.", "The resistivity times λ is 15.7 × 10⁻¹⁶ Ω m² in the ab plane and 49.5 along c, with a harmonic mean of 20.3."]}, "run_times": {"this_property": ["r²SCAN single point with band energies, 16 runs (36 atoms, 5×5×5 k-mesh): from 25 s (bands at 24 k-points) to 3.6 min (bands at 320 k-points) on 16 vCPUs (AMD EPYC), summing to 40 min.", "BoltzTraP2, band interpolation and Boltzmann transport, 6 runs (36 atoms, 16 bands): from 5 s (24 irreducible k-points) to 41 s (1,872 irreducible k-points) on 4 vCPUs (AMD EPYC), summing to 71 s.", "Together these used 11 vCPU-hours."]}}